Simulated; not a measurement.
{"formula": "SrCaV(PO4)2", "space_group": "P-1", "property": "Bader charges", "method": {"name": "r²SCAN+U (U = 1 eV on V), with Bader's analysis of the density", "program": "our DFT code", "known_error": "In our tests on over 100 crystals, our DFT code's and VASP's mean charges of an element differed by 0.01 e in the median, and by about 0.3 e at most, in perchlorates, where our DFT code's match a calculation with all the electrons."}, "notes": ["A Bader charge is not an oxidation state: in a salt it's usually smaller, and in an alloy it also counts how the atoms share the space.", "Our own script averages the atoms' charges, and gives any maximum of the density on a bond between two like atoms of a non-metal or metalloid to those atoms.", "The remaining notes are on the crystal's structure and ground state.", "In our tests on oxides, the gap in r²SCAN with a U missed measured ones by 0.5 eV on average, and was about as often too wide as too narrow.", "r²SCAN+U can choose the wrong magnetic order, or give one to a crystal that really has none."], "structure": {"cell": {"a": 5.669, "b": 6.832, "c": 9.48, "alpha": 109.39, "beta": 101.53, "gamma": 97.84}, "sites": [["Sr", "2i", 0.2256, 0.1981, 0.4365], ["Ca", "2i", 0.5218, 0.4288, 0.1664], ["V", "2i", 0.1438, 0.8541, 0.0612], ["P", "2i", 0.1236, 0.5856, 0.2795], ["P", "2i", 0.3457, 0.032, 0.7976], ["O", "2i", 0.0965, 0.4178, 0.1162], ["O", "2i", 0.1004, 0.4602, 0.6597], ["O", "2i", 0.1386, 0.965, 0.8693], ["O", "2i", 0.1563, 0.8061, 0.2689], ["O", "2i", 0.2384, 0.0165, 0.6341], ["O", "2i", 0.361, 0.5649, 0.3821], ["O", "2i", 0.4605, 0.1094, 0.1998], ["O", "2i", 0.4975, 0.2597, 0.9088]], "relaxed_in": "r²SCAN+U (U = 1 eV on V)", "starting_structure": "a calculated one from the Materials Project"}, "values": {"mean_charges_e": {"Sr": 1.71, "Ca": 1.62, "V": 1.56, "P": 3.86, "O": -1.58}, "mean_basin_volumes_Å3": {"Sr": 17.3, "Ca": 11.7, "V": 10.7, "P": 2.8, "O": 15.0}}, "ground_state": {"method": "r²SCAN+U", "program": "our DFT code", "energy_above_hull_meV_per_atom": 29, "magnetic_order": "antiferromagnetic"}, "run_times": {"this_property": ["Our DFT code, r²SCAN+U single point with Bader charges (52 atoms, 72 k-points, spin-polarised): 2.8 min on 16 vCPUs (AMD EPYC)."]}}